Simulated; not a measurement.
{"formula": "Ba3Ge2B6O16", "space_group": "P-1", "property": "surface energy and band edges", "of": {"face": "(0 1 1)", "termination": "O, with O at 0.64 Å and B at 0.81 Å beneath it as cut"}, "method": {"name": "r²SCAN on a slab, with HSE06 for the band edges that are marked so", "program": "dft", "known_error": "In our tests on ten faces, ionisation energies were on average 0.4 eV off in HSE06 and 0.8 in r²SCAN, and up to 1.1 and 1.7 too low (MgO), and seven faces' affinities 0.3 and 0.4 eV off on average, and up to 0.9 and 1.2; the surface energy is untested."}, "notes": ["The cut parts groups that share a corner in the crystal, and leaves the bridging O on only one of them. Such a face may bond again in a way that wasn't found, and lie much lower.", "The band edges are the crystal's own, and leave out the face's states in the gap.", "The cut breaks 11.7 Ba–O (2.72 to 2.94 Å) and 3.9 B–O (1.48 Å) bonds per nm², for the two new faces together.", "The slab is bare and stoichiometric. A learned potential (PET-OMat) chose its cut and starting positions, from which r²SCAN relaxed it, with its middle held. A reconstruction may have been missed.", "The remaining notes are on the crystal's structure and ground state.", "The gap in r²SCAN is typically 20 to 30% too narrow, by our tests."], "values": {"surface_energy_J_per_m2": 0.62, "ionisation_energy_eV": 6.74, "electron_affinity_eV": 1.66, "ionisation_energy_hse06_eV": 7.6, "electron_affinity_hse06_eV": 1.29, "gap_at_face_eV": 4.84, "filled_surface_states_above_valence_top_eV": 0.24, "tensile_surface_stress_averaged_over_directions_N_per_m": 0.5, "outer_atoms_move_out_from_slab_middle_A": {"O": -0.28}}, "structure": {"cell": {"a": 5.107, "b": 7.649, "c": 8.636, "alpha": 77.4, "beta": 77.34, "gamma": 88.23}, "sites": [["Ba", "1a", 0, 0, 0], ["Ba", "2i", 0.1185, 0.5788, 0.7406], ["Ge", "2i", 0.2708, 0.1696, 0.558], ["B", "2i", 0.3093, 0.7559, 0.2948], ["B", "2i", 0.4604, 0.3044, 0.9729], ["B", "2i", 0.4702, 0.0918, 0.2464], ["O", "2i", 0.0178, 0.7178, 0.3717], ["O", "2i", 0.1944, 0.3221, 0.9956], ["O", "2i", 0.2673, 0.1765, 0.3556], ["O", "2i", 0.2899, 0.9555, 0.6783], ["O", "2i", 0.3668, 0.9392, 0.2034], ["O", "2i", 0.3707, 0.6333, 0.1805], ["O", "2i", 0.4129, 0.7749, 0.9027], ["O", "2i", 0.4604, 0.7031, 0.4261]], "relaxed_in": "r²SCAN", "starting_structure": "a measured one from the Crystallography Open Database", "slab": {"atoms": 81, "thickness_A": 18.7, "surface_cell": {"a": 5.11, "b": 10.21, "gamma": 99.3}}}, "ground_state": {"method": "r²SCAN", "program": "dft", "energy_above_hull_meV_per_atom": 0, "magnetic_order": "none"}, "notes_on_the_results": {"notes": ["Another cut of this face gives 0.67 J/m²."]}, "run_times": {"this_property": ["The learned potential PET-OMat, first guess at the structure, which DFT may not use (27 atoms): 16 s on 4 vCPUs (AMD EPYC).", "The learned potential PET-OMat, screening and relaxations of candidate slabs, 4 runs: from 2.3 min (at most 128 atoms, 1 face) to 16 min (at most 128 atoms, 15 faces) on 16 vCPUs, summing to 28 min.", "r²SCAN relaxation in a fixed cell, 7 runs (cell with vacuum): from 26 s (54 atoms, 8 k-points, 7 steps) to 2.3 min (162 atoms, 4 k-points, 7 steps) on 16 vCPUs, summing to 7.6 min.", "r²SCAN relaxation in a fixed cell (108 atoms, 4 k-points, cell with vacuum, 8 steps): 6 s on one H100 GPU.", "r²SCAN single point, 5 runs: from 21 s (27 atoms, 32 k-points) to 2.9 min (108 atoms, 4 k-points, cell with vacuum) on 4 vCPUs, summing to 4.9 min.", "r²SCAN single point, 11 runs: from 7 s (27 atoms, 36 k-points) to 67 s (162 atoms, 4 k-points, cell with vacuum) on 16 vCPUs, summing to 5.3 min.", "r²SCAN single point with band energies, 4 runs (cell with vacuum): from 61 s (81 atoms, 8 k-points, bands at 22 k-points) to 3.8 min (162 atoms, 4 k-points, bands at 14 k-points) on 16 vCPUs (AMD EPYC), summing to 7.5 min.", "r²SCAN single point with band energies, 2 runs (27 atoms, bands at 1 k-point): 13 s (16 k-points) and 15 s (24 k-points) on 4 vCPUs (AMD EPYC).", "HSE06 single point with band energies (27 atoms, 16 k-points, bands at 1 k-point): 25 s on 16 vCPUs (AMD EPYC).", "HSE06 single point, 3 runs (54 atoms, 6 k-points, cell with vacuum): 13 to 33 min each on 16 vCPUs, summing to 62 min.", "HSE06 single point (108 atoms, 4 k-points, cell with vacuum): 2.0 h on 32 vCPUs (AMD EPYC).", "Together these used 93 vCPU-hours and 6 s of an H100.", "These runs were for 4 cuts of its faces together."]}}